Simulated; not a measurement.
{"formula": "NaTlCa2O4", "space_group": "Imma", "property": "Bader charges", "method": {"name": "r²SCAN, with Bader's analysis of the density", "program": "our DFT code", "known_error": "In our tests on over 100 crystals, our DFT code's and VASP's mean charges of an element differed by 0.01 e in the median, and by about 0.3 e at most, in perchlorates, where our DFT code's match a calculation with all the electrons."}, "notes": ["A Bader charge is not an oxidation state: in a salt it's usually smaller, and in an alloy it also counts how the atoms share the space.", "Our own script averages the atoms' charges, and gives any maximum of the density on a bond between two like atoms of a non-metal or metalloid to those atoms.", "The values leave out spin–orbit coupling.", "The remaining notes are on the crystal's structure and ground state.", "The gap in r²SCAN is typically 20 to 30% too narrow, by our tests."], "structure": {"cell": {"a": 6.82, "b": 6.846, "c": 9.246}, "sites": [["Na", "4c", 0.25, 0.25, 0.25], ["Tl", "4a", 0, 0, 0], ["Ca", "4b", 0, 0, 0.5], ["Ca", "4d", 0.25, 0.25, 0.75], ["O", "8h", 0, 0.0127, 0.7611], ["O", "8i", 0.2426, 0.25, 0.5012]], "relaxed_in": "r²SCAN", "starting_structure": "a calculated one from the Alexandria database"}, "values": {"mean_charges_e": {"Na": 0.86, "Tl": 1.42, "Ca": 1.54, "O": -1.34}, "mean_basin_volumes_Å3": {"Na": 7.8, "Tl": 16.8, "Ca": 11.4, "O": 15.1}}, "ground_state": {"method": "r²SCAN", "program": "our DFT code", "energy_above_hull_meV_per_atom": 28, "magnetic_order": "none"}, "run_times": {"this_property": ["Our DFT code, r²SCAN single point with Bader charges (16 atoms, 192 k-points): 32 s on 4 vCPUs (Intel Xeon)."]}}